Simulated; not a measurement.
{"formula": "AgCuIn2Te4", "space_group": "I-42m", "property": "relaxed structure and formation energy", "method": {"name": "r²SCAN+rVV10", "program": "dft", "known_error": "On compounds with a large volume per atom in our tests, it missed measured formation enthalpies by 0.06 eV per atom and volumes by 1.7% on average. Its competing phases and elements may have used one too. Put on one zero, their energies agreed within 0.13 meV per atom in nine of ten, but about one magnetic run in fifty ended in another state."}, "notes": ["A learned potential took the relaxation's first steps, and DFT finished it. No distortion of lower symmetry was looked for, except any that an order of spins or orbitals brings, so the crystal may be unstable against one.", "The values with spin–orbit coupling rest on a further run, with no atom moved. All the others leave it out.", "The hull is built from a list of measured and predicted phases of these elements, in the same method. Most of those were relaxed by a learned potential and then loosely by DFT, which in a few left the potential's cell as it was.", "In our tests the cohesive energies of 22 transition metals missed by 0.4 eV per atom on average, and a compound carries its elements' errors in proportion.", "The formation energy is relative to fcc Ag, fcc Cu, fcc In and trigonal Te.", "Its two gaps alone don't show whether spin–orbit coupling has inverted the bands.", "r²SCAN+rVV10 puts Cu's and Ag's filled d levels too high, so such a compound's gap is typically 0.6 to 1.1 eV too narrow, and can close.", "With spin–orbit coupling a gap in r²SCAN+rVV10 is usually too narrow, unless the bands are inverted, so it needn't be nearer the real one than the gap without."], "caution": "Some of these results are doubtful; see the notes after them.", "values": {"formation_energy_eV_per_atom": -0.324, "energy_above_hull_meV_per_atom": 4, "cohesive_energy_eV_per_atom": 3.15, "band_gap_eV": 0.24, "gap_is_direct": true, "least_direct_gap_eV": 0.24, "density_g_per_cm3": 6.0, "volume_Å3_per_atom": 31.53, "magnetic_order": "none", "formation_energy_with_spin_orbit_eV_per_atom": -0.318, "band_gap_with_spin_orbit_eV": 0.06, "least_direct_gap_with_spin_orbit_eV": 0.06, "dimensions_of_bonding": 3, "is_polar": false, "nearest_neighbours_Å": {"Cu–Te": 2.56, "Ag–Te": 2.76, "In–Te": 2.82}, "neighbours": {"Ag": "4 Te at 2.76 Å [AgTe₄ tetrahedron, angles 106 to 117°]", "Cu": "4 Te at 2.56 Å [CuTe₄ tetrahedron]", "In": "4 Te at 2.82 Å [InTe₄ tetrahedron, angles 105 to 111°]", "Te": "1 Cu at 2.56 Å, 1 Ag at 2.76 Å and 2 In at 2.82 Å"}, "lowest_mixture_of_other_formulas": [{"formula": "AgInTe2", "space_group": "I-42d", "share_of_atoms": 0.5, "formation_energy_eV_per_atom": -0.325, "structure_is_from": "the Materials Project"}, {"formula": "CuInTe2", "space_group": "I-42d", "share_of_atoms": 0.5, "formation_energy_eV_per_atom": -0.333, "structure_is_from": "the Materials Project"}], "energy_above_that_mixture_meV_per_atom": 4}, "structure": {"cell": {"a": 6.332, "c": 12.583}, "sites": [["Ag", "2a", 0, 0, 0], ["Cu", "2b", 0, 0, 0.5], ["In", "4d", 0, 0.5, 0.25], ["Te", "8i", 0.2365, 0.2365, 0.3855]], "relaxed_in": "r²SCAN+rVV10", "before_relaxation": {"source": "a calculated one from the Alexandria database", "space_group": "I-42m", "cell": {"a": 6.447, "c": 12.756}, "sites": [["Ag", "2a", 0, 0, 0], ["Cu", "2b", 0, 0, 0.5], ["In", "4d", 0, 0.5, 0.25], ["Te", "8i", 0.2366, 0.2366, 0.3861]]}}, "notes_on_the_results": {"notes": ["With a gap as narrow as this crystal's, r²SCAN+rVV10 can put the wrong valley lowest, as it does in Ge.", "Through its 4 Te, Ag shares corners with 4 Cu and 8 In. Through its 4 Te, Cu shares corners with 4 Ag and 8 In. Through its 4 Te, In shares corners with 4 Ag, 4 Cu and 4 In (In–Te–In 105°).", "Another structure of this formula, one from the Materials Project in space group I-4, lies 1 meV per atom below the crystal, which counts as a tie, and has nearly the same volume.", "No moments survive from a start with parallel spins.", "The band gap is direct, at Γ."]}, "run_times": {"relaxation_and_ground_state": ["The learned potential PET-MAD, first guess at the structure, which DFT may not use (8 atoms): 11 s on 4 vCPUs (AMD EPYC).", "r²SCAN+rVV10 single point, 6 runs (8 atoms): from 8 s (75 k-points, light settings) to 16 s (6×6×6 k-mesh) on 4 vCPUs (AMD EPYC), summing to 69 s.", "r²SCAN+rVV10 relaxation (8 atoms, 75 k-points, 5 steps): 17 s on 4 vCPUs (AMD EPYC).", "r²SCAN+rVV10 single point with band energies, 3 runs (8 atoms, 5×5×5 k-mesh): from 10 s (bands at 3 k-points) to 21 s (bands at 61 k-points) on 4 vCPUs (AMD EPYC), summing to 42 s.", "r²SCAN+rVV10+SOC single point with band energies, 2 runs (8 atoms, 75 k-points): 15 s (bands at 9 k-points) and 19 s (with a search for the band edges over many further k-points) on 16 vCPUs (AMD EPYC).", "Together these used 18 vCPU-minutes."]}}